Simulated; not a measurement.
{"formula": "SrMg4Ag2", "space_group": "P4_2/mnm", "property": "surface energy and work function", "of": {"face": "(1 1 0)", "termination": "Ag (out of Mg2Ag), with 2 Mg (out of Mg2Ag) at 0.75 Å and 2 Mg at 1.83 Å beneath it as cut"}, "method": {"name": "r²SCAN on a slab", "program": "dft", "known_error": "In our r²SCAN tests, work functions were 0.2 eV too low on average and up to 0.7 (37 faces of 16 crystals), and five elements' mean surface energies within 21% of measurement; compounds' are untested."}, "notes": ["The surface stress is rough: in our test on one face of a metal, it went from 0.8 to 1.9 N/m with the mesh and the thickness.", "The cut isn't flat, but goes round some atoms.", "The cut breaks 21.7 Mg–Mg (3.09 to 3.17 Å), 7.2 Mg–Ag (2.85 Å), 7.2 Sr–Ag (3.52 Å) and 7.2 Sr–Mg (3.74 Å) bonds per nm², for the two new faces together.", "The slab is bare and stoichiometric. A learned potential (PET-OMat) chose its cut and starting positions, from which r²SCAN relaxed it. A reconstruction may have been missed, and no other thickness was tried."], "values": {"surface_energy_J_per_m2": 0.86, "work_function_eV": 3.59, "tensile_surface_stress_averaged_over_directions_N_per_m": 0.1, "outer_atoms_move_out_from_slab_middle_A": {"Ag": -0.38}}, "structure": {"cell": {"a": 8.518, "c": 4.593}, "sites": [["Sr", "2a", 0, 0, 0], ["Mg", "8i", 0.1571, 0.5901, 0], ["Ag", "4f", 0.2786, 0.2786, 0]], "relaxed_in": "r²SCAN", "starting_structure": "a calculated one from the Alexandria database", "slab": {"atoms": 28, "thickness_A": 12.0, "surface_cell": {"a": 4.59, "b": 12.05, "gamma": 90.0}}}, "ground_state": {"method": "r²SCAN", "program": "dft", "energy_above_hull_meV_per_atom": 0, "magnetic_order": "none"}, "notes_on_the_results": {"notes": ["Another cut of this face gives 0.82 J/m², as the mean of its two sides.", "Another cut of this face gives 0.84 J/m², as the mean of its two sides."]}, "run_times": {"this_property": ["The learned potential PET-OMat, first guess at the structure, which DFT may not use (14 atoms): 8 s on 4 vCPUs (Intel Xeon).", "The learned potential PET-OMat, screening and relaxations of candidate slabs, 4 runs: from 54 s (at most 112 atoms, 1 face) to 5.3 min (at most 112 atoms, 11 faces) on 16 vCPUs (AMD EPYC), summing to 9.2 min.", "r²SCAN relaxation in a fixed cell, 6 runs (cell with vacuum, 4 steps): from 21 s (28 atoms, 24 k-points) to 1.9 min (56 atoms, 16 k-points) on 16 vCPUs, summing to 6.7 min.", "r²SCAN single point, 11 runs: from 20 s (14 atoms, 672 k-points) to 90 s (56 atoms, 36 k-points, cell with vacuum) on 16 vCPUs, summing to 9.5 min.", "Together these used 6.8 vCPU-hours.", "These runs were for 6 cuts of its faces together."]}}